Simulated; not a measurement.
{"material": "amorphous Hf₆₉Nb₂₅Bi₆ oxide", "nominal_atomic_percent": {"Bi": 1.94, "Hf": 22.29, "Nb": 8.08, "O": 67.69}, "how_its_cells_were_made": "The learned potential PET-MAD-S 1.6 cooled 6 melts of about 99 atoms (starting temperature 4200 to 4500 K) at 92 to 98 K/ps, with its pressure corrected to DFT's, to 45% of their starting temperature, and then to 300 K in a few ps. VASP, in r²SCAN+rVV10 without spin, then relaxed each glass's atoms and volume at 0 K. Springs kept the hot anions from pairing. So fast a quench leaves more disorder than a real glass has, and the composition may really crystallise or unmix.", "cell": "Number 1 of 6. One cell's values scatter about the glass's.", "atoms_in_the_cell": {"Bi": 2, "Hf": 22, "Nb": 8, "O": 67}, "structure": {"method": "A learned potential's quench, last relaxed in r²SCAN+rVV10 by our DFT code.", "cubic_cell_side_angstrom": 10.893, "positions_angstrom": {"Bi": [[8.24, 9.59, 0.39], [1.81, 5.3, 0.08]], "Hf": [[5.43, 10.25, 3.94], [10.45, 4.47, 8.36], [6.26, 4.51, 3.76], [2.95, 8.08, 4.9], [7.54, 3.3, 8.3], [9.89, 10.76, 5.21], [4.54, 0.05, 10.26], [9.54, 9.02, 7.93], [7.47, 6.71, 8.42], [9.41, 6.1, 5.6], [5.03, 0.83, 6.92], [4.49, 8.18, 8.64], [6.81, 8.47, 5.95], [2.78, 1.41, 4.6], [0.19, 7.97, 2.69], [4.6, 5.37, 7.05], [1.49, 7.15, 7.63], [5.26, 6.87, 0.74], [7.79, 7.2, 2.81], [0.76, 10.26, 10.12], [1.79, 10.24, 6.71], [10.11, 2.31, 0.02]], "Nb": [[4.62, 3.39, 10.05], [6.55, 1.69, 1.31], [9.1, 2.89, 5.09], [2.19, 2.04, 8.66], [0.29, 0.93, 2.58], [2.93, 9.04, 1.35], [9.5, 6.19, 0.14], [1.46, 4.97, 4.92]], "O": [[6.77, 8.12, 1.22], [7.38, 2.97, 4.62], [3.32, 7.15, 1.26], [9.36, 2.77, 9.01], [1.01, 8.88, 0.83], [9.71, 1.53, 3.8], [0.95, 0.62, 5.1], [4.61, 4.96, 0.13], [10.6, 0.31, 0.89], [1.06, 3.22, 7.77], [1.49, 6.33, 3.7], [8.24, 5.59, 1.21], [2.12, 8.68, 3.12], [6.44, 4.94, 7.91], [8.78, 7.69, 9.97], [10.65, 4.3, 10.61], [4.21, 1.57, 8.92], [2.14, 0.95, 2.74], [3.24, 6.57, 8.63], [7.16, 8.78, 3.89], [4.93, 10.18, 8.36], [8.7, 5.27, 9.31], [2.58, 3.12, 10.23], [2.67, 10.64, 0.21], [6.5, 3.04, 10.0], [10.51, 9.94, 3.33], [3.19, 10.17, 5.08], [6.13, 10.37, 5.92], [6.09, 3.25, 2.23], [8.34, 1.91, 0.84], [4.67, 1.85, 0.5], [10.51, 4.32, 4.6], [9.65, 10.22, 9.59], [0.74, 8.7, 8.71], [0.74, 5.97, 9.2], [5.93, 6.98, 9.71], [4.0, 3.9, 8.26], [7.97, 5.49, 4.06], [9.1, 1.49, 6.25], [5.48, 7.26, 7.17], [0.48, 5.54, 6.56], [0.25, 6.34, 1.22], [9.33, 7.92, 1.56], [9.01, 4.19, 6.76], [6.42, 0.07, 10.86], [4.32, 8.81, 10.62], [9.78, 7.05, 7.48], [5.91, 6.14, 2.56], [0.69, 1.47, 9.79], [2.93, 1.36, 6.73], [4.76, 1.23, 4.73], [4.92, 8.27, 4.76], [5.05, 4.67, 5.29], [1.09, 8.38, 5.85], [10.7, 10.47, 7.05], [8.79, 9.28, 5.95], [2.11, 0.01, 8.61], [4.31, 9.88, 2.31], [3.06, 8.61, 7.18], [6.63, 0.48, 2.7], [0.14, 2.64, 1.83], [2.84, 6.14, 5.98], [6.48, 2.02, 7.33], [7.48, 8.72, 8.0], [2.38, 3.42, 4.53], [7.65, 6.65, 6.28], [9.73, 7.27, 4.02]]}}, "density": {"method": "The volume that VASP's r²SCAN+rVV10 gave after the learned potential's quench.", "known_error": "It was 4% from the measured density (root mean square) in 45 oxide glasses and dense films.", "g_per_cm3": 7.91}, "thermal_conductivity": {"method": "Calculated by the harmonic theory of Allen and Feldman, in r²SCAN+rVV10 without spin, by our plane-wave PAW DFT code. That relaxed the cell's atoms again at its volume, to 0.003 eV/Å, and found its force constants by perturbation theory, at 500 eV and Γ. They were interpolated to 4×4×4 wavevectors, with the long-ranged forces of the Born charges. A mode's diffusivity sums its couplings to the others by the heat flux, and we gave that sum's delta function a Gaussian's standard deviation of 1.1 meV, which is four spacings of the lower half of the modes. The modes have Bose–Einstein statistics, and the structure is frozen at every temperature. Anharmonicity, the long free paths of sound waves, any electrons' heat and a film's interfaces are left out.", "known_error": "It usually reads low, and it failed its check on films. For about 55 bulk oxide glasses at room temperature, it gave a median 0.8 of the measured value, and 0.65 to 1.1 for eight in ten. About a quarter of those were measured as diffusivities, which we multiplied by our own heat capacities. For 19 oxide and nitride films the median was 0.8 too, but that range was 0.5 to 1.6, and it predicted the changes between one laboratory's films no better than assuming none. In–Zn and In–Ga–Zn oxides read 0.45 to 0.75, and no oxide of Hf or Zr could be checked. Other temperatures are nearly unchecked, and the cold values can be much lower still, as Si₃N₄'s was at 100 K.", "cautions": ["Some of these results are doubtful; see the notes after them."], "at_300_k_w_per_m_k": 0.756, "along_x_y_and_z_at_300_k_w_per_m_k": [0.775, 0.743, 0.751], "by_temperature_w_per_m_k": {"100 K": 0.367, "150 K": 0.508, "200 K": 0.616, "250 K": 0.697, "300 K": 0.756, "400 K": 0.832, "500 K": 0.875, "600 K": 0.901}, "notes_on_the_results": {"cautions": ["In this cell, some interpolated modes away from Γ are imaginary, and are left out."]}}, "dielectric_response": {"method": "Perturbation theory in r²SCAN+rVV10 by our DFT code, on a shifted 2×2×2 mesh, with the ions' part from the harmonic modes at Γ. One soft mode can dominate that part in a cell.", "known_error": "These weren't themselves checked against measurements. In 356 oxide cells both constants were a median 2% above those of a method in VASP, whose static constant erred by about 25% against measured oxides. That one was 1.6 to 1.8 times too high for five of nine films with much La or Zr, and only 0.4 to 0.6 of the four highest measured constants, those of Nb₂O₅, SrTa₂O₆, LaLuO₃ and a bismuth borate.", "electronic_dielectric_constant": 4.46, "static_dielectric_constant": 22.7, "mean_born_charges_e": {"Bi": 4.45, "Hf": 5.07, "Nb": 5.52, "O": -2.46}}, "run_times": ["r²SCAN+rVV10 relaxation, perturbation theory with a field and Allen–Feldman sums in our DFT code (99 atoms): 825 s on 16 vCPUs (AMD EPYC)."]}